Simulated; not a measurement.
{"formula": "K3RhF6", "space_group": "C2/m", "property": "Bader charges", "method": {"name": "r²SCAN, with Bader's analysis of the density", "program": "our DFT code", "known_error": "In our tests on over 100 crystals, our DFT code's and VASP's mean charges of an element differed by 0.01 e in the median, and by about 0.3 e at most, in perchlorates, where our DFT code's match a calculation with all the electrons."}, "notes": ["A Bader charge is not an oxidation state: in a salt it's usually smaller, and in an alloy it also counts how the atoms share the space.", "Our own script averages the atoms' charges, and gives any maximum of the density on a bond between two like atoms of a non-metal or metalloid to those atoms.", "The remaining notes are on the crystal's structure and ground state.", "In our tests on compounds of Rh, Ir, Pd, Pt or Au with oxygen or a halogen, the gap in r²SCAN was typically 30 to 50% narrower than HSE06's, which may itself be too wide."], "structure": {"cell": {"a": 10.421, "b": 6.055, "c": 6.324, "beta": 123.15}, "sites": [["K", "2a", 0, 0, 0], ["K", "4i", 0.2396, 0, 0.7274], ["Rh", "2d", 0, 0.5, 0.5], ["F", "4i", 0.289, 0, 0.19], ["F", "8j", 0.0591, 0.2702, 0.3449]], "relaxed_in": "r²SCAN", "starting_structure": "a calculated one from the Open Quantum Materials Database"}, "values": {"mean_charges_e": {"K": 0.9, "Rh": 1.65, "F": -0.73}, "mean_basin_volumes_Å3": {"K": 19.7, "Rh": 11.9, "F": 15.9}}, "ground_state": {"method": "r²SCAN", "program": "our DFT code", "energy_above_hull_meV_per_atom": 18, "magnetic_order": "none"}, "notes_on_the_results": {"notes": ["The remaining notes are on the crystal's structure and ground state.", "The crystal lies 18 meV per atom above another structure of this formula, one built by analogy with a form of K₃RhCl₆, in space group P2_1/c."]}, "run_times": {"this_property": ["Our DFT code, r²SCAN single point with Bader charges (10 atoms, 6×6×6 k-mesh): 34 s on 4 vCPUs (Intel Xeon)."]}}